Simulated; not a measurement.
{"formula": "Ni2NbAl", "space_group": "Fm-3m", "property": "formation and cohesive energy", "units": {"formation energy": "eV per atom", "cohesive energy": "eV per atom"}, "notes": ["These energies are for 0 K, without zero-point motion, and without spin–orbit coupling unless their method names it.", "The starting structure is a calculated one from the Materials Project, with 4 atoms in the primitive cell.", "Each ground state has the lowest of a few collinear magnetic orders, which needn't be the real crystal's.", "A method without structure_from relaxed the crystal itself. Its time sums all of its runs on this crystal, with any search of magnetic orders. A method with structure_from starts from that ground state, whose runs its time leaves out, and so does one with relaxed_again_from, which then relaxes the crystal by its own method. Runs on elements and free atoms, which many crystals share, are mostly left out too. Machines differ, so like runs' times can differ severalfold. K-points are counted before symmetry."], "notes_on_several_methods": [{"methods": ["B3LYP", "HSE06", "HSE06+D3", "HSEsol", "PBE0", "r²SCAN0", "r²SCANh"], "note": "Elemental Ni's magnetic order and energy are in doubt, since its d orbitals have several states. In our tests in HSE06, a ferromagnet of lower symmetry lay 0.05 eV per atom below the cubic one that was compared."}], "calculated": {"learned potentials": [{"method": "MACE-MPA-0 (a learned potential that was trained on PBE), at its own relaxed structure and not DFT's", "program": "UPET 0.3.1; MACE 0.3.16; ASE 3.30", "values": {"formation energy": -0.421}, "vCPU_hours": 0.6, "longest_run": "The learned potentials MACE-MPA-0, PET-MAD, PET-OMat and PET-OMATPES, relaxation in each (39 atoms): 36 s on 4 vCPUs (Intel Xeon)", "time_is_shared_with": ["PET-OMATPES", "PET-OMat"]}, {"method": "PET-OMat (a learned potential that was trained on PBE), at its own relaxed structure and not DFT's", "program": "UPET 0.3.1; MACE 0.3.16; ASE 3.30", "values": {"formation energy": -0.434}, "vCPU_hours": 0.6, "longest_run": "The learned potentials MACE-MPA-0, PET-MAD, PET-OMat and PET-OMATPES, relaxation in each (39 atoms): 36 s on 4 vCPUs (Intel Xeon)", "time_is_shared_with": ["PET-OMATPES", "MACE-MPA-0"]}, {"method": "PET-OMATPES (a learned potential that was trained on r²SCAN), at its own relaxed structure and not DFT's", "program": "UPET 0.3.1; MACE 0.3.16; ASE 3.30", "values": {"formation energy": -0.439}, "vCPU_hours": 0.6, "longest_run": "The learned potentials MACE-MPA-0, PET-MAD, PET-OMat and PET-OMATPES, relaxation in each (39 atoms): 36 s on 4 vCPUs (Intel Xeon)", "time_is_shared_with": ["PET-OMat", "MACE-MPA-0"]}], "the local density approximation": [{"method": "LDA", "program": "our DFT code", "notes": ["Its PAW files were made for PBE, and in tests two programs' LDA formation energies typically differed by 0.01 eV per atom, and by 0.02 in oxides."], "values": {"formation energy": -0.465}, "magnetic_order": "none", "vCPU_hours": 0.073, "longest_run": "Our DFT code, LDA single point (8 atoms, 432 k-points, spin-polarised, light settings): 8 s on 4 vCPUs (AMD EPYC)"}], "GGAs": [{"method": "AM05", "program": "VASP 6.6.1", "values": {"formation energy": -0.449}, "magnetic_order": "none"}, {"method": "BLYP", "program": "our DFT code", "values": {"formation energy": -0.446}, "magnetic_order": "none", "vCPU_hours": 0.11, "longest_run": "Our DFT code, BLYP relaxation (4 atoms, 16×16×16 k-mesh, 4 steps): 8 s on 4 vCPUs (AMD EPYC)"}, {"method": "PBE", "program": "VASP 6.6.1", "values": {"formation energy": -0.444}, "magnetic_order": "none"}, {"method": "PBE", "program": "our DFT code", "values": {"formation energy": -0.443}, "magnetic_order": "none", "vCPU_hours": 0.11, "longest_run": "Our DFT code, PBE single point (8 atoms, 432 k-points, spin-polarised, light settings): 9 s on 4 vCPUs (AMD EPYC)"}, {"method": "PBEsol", "program": "our DFT code", "values": {"formation energy": -0.448}, "magnetic_order": "none", "vCPU_hours": 0.11, "longest_run": "Our DFT code, PBEsol single point (8 atoms, 432 k-points, spin-polarised, light settings): 9 s on 4 vCPUs (AMD EPYC)"}, {"method": "PBEsol", "program": "VASP 6.6.1", "values": {"formation energy": -0.45}, "magnetic_order": "none"}, {"method": "revPBE", "program": "our DFT code", "values": {"formation energy": -0.436}, "magnetic_order": "none", "vCPU_hours": 0.097, "longest_run": "Our DFT code, revPBE single point (8 atoms, 256 k-points, spin-polarised, light settings): 7 s on 4 vCPUs (AMD EPYC)"}, {"method": "RPBE", "program": "our DFT code", "values": {"formation energy": -0.434}, "magnetic_order": "none", "vCPU_hours": 0.093, "longest_run": "Our DFT code, RPBE relaxation (4 atoms, 16×16×16 k-mesh, 4 steps): 7 s on 4 vCPUs (AMD EPYC)"}], "GGAs with dispersion forces": [{"method": "BEEF-vdW", "program": "VASP 6.6.1", "values": {"formation energy": -0.439}, "magnetic_order": "none"}, {"method": "optB86b-vdW", "program": "VASP 6.6.1", "values": {"formation energy": -0.446}, "magnetic_order": "none"}, {"method": "optB88-vdW", "program": "VASP 6.6.1", "values": {"formation energy": -0.45}, "magnetic_order": "none"}, {"method": "PBE+D3", "program": "our DFT code", "values": {"formation energy": -0.455}, "magnetic_order": "none", "vCPU_hours": 0.12, "longest_run": "Our DFT code, PBE+D3 single point (8 atoms, 432 k-points, spin-polarised, light settings): 9 s on 4 vCPUs (AMD EPYC)"}, {"method": "rev-vdW-DF2", "program": "VASP 6.6.1", "values": {"formation energy": -0.451}, "magnetic_order": "none"}, {"method": "revPBE+D3", "program": "our DFT code", "values": {"formation energy": -0.459}, "magnetic_order": "none", "vCPU_hours": 0.1, "longest_run": "Our DFT code, revPBE+D3 single point (8 atoms, 432 k-points, spin-polarised, light settings): 8 s on 4 vCPUs (AMD EPYC)"}, {"method": "rVV10", "program": "VASP 6.6.1", "values": {"formation energy": -0.438}, "magnetic_order": "none"}, {"method": "vdW-DF-cx", "program": "VASP 6.6.1", "values": {"formation energy": -0.445}, "magnetic_order": "none"}, {"method": "vdW-DF2", "program": "VASP 6.6.1", "values": {"formation energy": -0.441}, "magnetic_order": "none"}, {"method": "vdW-DF3-opt2", "program": "VASP 6.6.1", "values": {"formation energy": -0.452}, "magnetic_order": "none"}, {"method": "BEEF-vdW, with its ensemble's spread", "program": "VASP 6.6.1", "relaxed_again_from": "r²SCAN", "uncertainty_of_the_calculation": {"formation energy": 0.03}, "values": {"formation energy": -0.439}}], "meta-GGAs": [{"method": "LAK", "program": "VASP 6.6.1", "values": {"formation energy": -0.391}, "magnetic_order": "none"}, {"method": "MS2", "program": "VASP 6.6.1", "values": {"formation energy": -0.414}, "magnetic_order": "none"}, {"method": "OFR2", "program": "VASP 6.6.1", "notes": ["In our tests this functional took one or more elements, which it isn't run on, to energies that seem too low by over 0.1 eV per atom. A compound could do the same."], "values": {"formation energy": -0.447}, "magnetic_order": "none"}, {"method": "revTPSS", "program": "VASP 6.6.1", "notes": ["In our tests this functional took one or more elements, which it isn't run on, to energies that seem too low by over 0.1 eV per atom. A compound could do the same."], "values": {"formation energy": -0.426}, "magnetic_order": "none"}, {"method": "r²SCAN", "program": "our DFT code", "values": {"formation energy": -0.451, "cohesive energy": 5.28}, "magnetic_order": "none", "vCPU_hours": 0.11, "longest_run": "Our DFT code, r²SCAN single point (8 atoms, 432 k-points, spin-polarised, light settings): 15 s on 4 vCPUs (AMD EPYC)"}, {"method": "r²SCAN", "program": "VASP 6.6.1", "values": {"formation energy": -0.45, "cohesive energy": 5.27}, "magnetic_order": "none"}, {"method": "r²SCAN", "program": "ABINIT 10.8.3", "values": {"formation energy": -0.452}, "magnetic_order": "none"}, {"method": "r²SCAN+D3", "program": "our DFT code", "values": {"formation energy": -0.456}, "magnetic_order": "none", "vCPU_hours": 0.14, "longest_run": "Our DFT code, r²SCAN+D3 single point (8 atoms, 432 k-points, spin-polarised, light settings): 11 s on 4 vCPUs (AMD EPYC)"}, {"method": "r²SCAN+D4", "program": "our DFT code", "values": {"formation energy": -0.45}, "magnetic_order": "none", "vCPU_hours": 0.14, "longest_run": "Our DFT code, r²SCAN+D4 single point (8 atoms, 432 k-points, spin-polarised, light settings): 12 s on 4 vCPUs (AMD EPYC)"}, {"method": "r²SCAN+rVV10", "program": "our DFT code", "values": {"formation energy": -0.445, "cohesive energy": 5.53}, "magnetic_order": "none", "vCPU_hours": 0.22, "longest_run": "Our DFT code, r²SCAN+rVV10 single point (8 atoms, 432 k-points, spin-polarised, light settings): 13 s on 4 vCPUs (AMD EPYC)"}, {"method": "r²SCAN-L", "program": "VASP 6.6.1", "notes": ["In our tests this functional took one or more elements, which it isn't run on, to energies that seem too low by over 0.1 eV per atom. A compound could do the same."], "values": {"formation energy": -0.432}, "magnetic_order": "none"}], "hybrid functionals": [{"method": "B3LYP", "program": "our DFT code", "values": {"formation energy": -0.504}, "magnetic_order": "none", "vCPU_hours": 1.4, "longest_run": "Our DFT code, B3LYP single point (4 atoms, 432 k-points, spin-polarised): 2.8 min on 16 vCPUs (AMD EPYC)"}, {"method": "HSE06", "program": "our DFT code", "values": {"formation energy": -0.457}, "magnetic_order": "none", "vCPU_hours": 0.85, "longest_run": "Our DFT code, HSE06 relaxation (4 atoms, 432 k-points, 4 steps): 56 s on 16 vCPUs (AMD EPYC)", "notes_on_the_results": {"notes": ["Its formation energy is from fcc Ni (space group Fm-3m, antiferromagnetic in the lowest state that our search found in HSE06, unlike the real metal), bcc Nb (space group Im-3m) and fcc Al (space group Fm-3m)."]}}, {"method": "HSE06+D3", "program": "our DFT code", "values": {"formation energy": -0.491}, "magnetic_order": "none", "vCPU_hours": 1.1, "longest_run": "Our DFT code, HSE06+D3 relaxation (4 atoms, 432 k-points, 4 steps): 1.7 min on 16 vCPUs (AMD EPYC)"}, {"method": "HSEsol", "program": "our DFT code", "values": {"formation energy": -0.486}, "magnetic_order": "none", "vCPU_hours": 1.4, "longest_run": "Our DFT code, HSEsol single point (4 atoms, 432 k-points, spin-polarised): 98 s on 16 vCPUs (AMD EPYC)"}, {"method": "PBE0", "program": "our DFT code", "values": {"formation energy": -0.473}, "magnetic_order": "none", "vCPU_hours": 1.5, "longest_run": "Our DFT code, PBE0 single point (4 atoms, 432 k-points, spin-polarised): 2.0 min on 16 vCPUs (Intel Xeon)", "notes_on_the_results": {"notes": ["Its formation energy is from fcc Ni (space group Fm-3m, antiferromagnetic in the lowest state that our search found in PBE0, unlike the real metal), bcc Nb (space group Im-3m) and fcc Al (space group Fm-3m)."]}}, {"method": "r²SCAN0", "program": "our DFT code", "values": {"formation energy": -0.403}, "magnetic_order": "ferromagnetic, too faint to trust", "vCPU_hours": 2.2, "longest_run": "Our DFT code, r²SCAN0 relaxation (4 atoms, 432 k-points, spin-polarised, 4 steps): 2.8 min on 16 vCPUs (Intel Xeon)", "notes_on_the_results": {"notes": ["Its formation energy is from fcc Ni (space group Fm-3m, antiferromagnetic in the lowest state that our search found in r²SCAN0, unlike the real metal), bcc Nb (space group Im-3m) and fcc Al (space group Fm-3m)."]}}, {"method": "r²SCANh", "program": "our DFT code", "values": {"formation energy": -0.468}, "magnetic_order": "none", "vCPU_hours": 1.4, "longest_run": "Our DFT code, r²SCANh relaxation (4 atoms, 432 k-points, 4 steps): 2.3 min on 16 vCPUs (AMD EPYC)"}], "the RPA": [{"method": "RPA", "program": "VASP 6.6.1", "structure_from": "r²SCAN", "uncertainty_of_the_calculation": {"formation energy": 0.04, "cohesive energy": 0.31}, "notes": ["The RPA's orbitals, r²SCAN's and not PBEsol's, were chosen here partly because they matched measured energies and volumes slightly better, in tests that may have included this crystal."], "values": {"formation energy": -0.42, "cohesive energy": 5.09}}]}, "without_a_value": [{"methods": ["SCAN in VASP"], "why": "Our set-up doesn't run it."}, {"methods": ["PBE+U in our DFT code"], "why": "Our set-up doesn't run it: PBE+U's Hubbard U and elements' energies were fitted to oxides, and don't hold in an alloy."}, {"methods": ["AFQMC on cohesion, on r²SCAN in our DFT code"], "why": "Our set-up doesn't run it: This set-up of AFQMC has no energy for a free atom of Ni."}, {"methods": ["diffusion Monte Carlo on cohesion, on r²SCAN in our DFT code"], "why": "Our set-up doesn't run it: As it's set up here, diffusion Monte Carlo takes only an insulator without moments, and this crystal isn't one."}]}